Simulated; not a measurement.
{"formula": "Fr3RuH7", "space_group": "Fmm2", "property": "band gap", "method": {"name": "HSE06, without phonons or spin–orbit coupling, but for the values that name the coupling", "program": "dft", "known_error": "In our tests on 13 compounds of Ru, Rh or Os without moments, to which it gave under 2.3 eV, HSE06's gap was always wider than the measured one, by 0.35 eV on average."}, "notes": ["If this gap lies between the filled and the empty d levels of Ru, excitations within that shell can absorb light far below it.", "The change that spin–orbit coupling makes to the gap is from HSE06 made self-consistent with it.", "Coordinates of k are in the reciprocal axes of the conventional cell.", "The remaining notes are on the crystal's structure and ground state.", "Nearly all the compounds of Fr from which the hull is built are copies of like elements' compounds, so a missing competing phase is likelier than usual."], "structure": {"cell": {"a": 9.211, "b": 9.941, "c": 9.071}, "sites": [["Fr", "4a", 0, 0, 0], ["Fr", "8b", 0.25, 0.25, 0.2421], ["Ru", "4a", 0, 0, 0.4877], ["H", "4a", 0, 0, 0.6728], ["H", "8c", 0, 0.1744, 0.4882], ["H", "8d", 0.1012, 0, 0.3385], ["H", "8d", 0.1741, 0, 0.5382]], "relaxed_in": "r²SCAN", "starting_structure": "a guess, made by putting other elements into another crystal's structure, with its cell estimated from like compounds, by learned potentials and a fit to DFT's volumes"}, "values": {"band_gap_eV": 3.4, "gap_type": "direct", "valence_top_at": "Γ", "conduction_bottom_at": "Γ", "least_direct_gap_eV": 3.4, "band_gap_with_spin_orbit_eV": 3.38, "gap_type_with_spin_orbit": "indirect, but nearly direct", "least_direct_gap_with_spin_orbit_eV": 3.39}, "ground_state": {"method": "r²SCAN", "program": "dft", "energy_above_hull_meV_per_atom": 0, "band_gap_eV": 2.42, "band_gap_with_spin_orbit_eV": 2.42, "magnetic_order": "none"}, "notes_on_the_results": {"notes": ["The conduction bands are as low at the zone-boundary point k = (0, 1, 0), to within 0.01 eV."]}, "run_times": {"this_property": ["HSE06 single point with band energies (11 atoms, 4×4×4 k-mesh, bands at 1 k-point): 21 s on 16 vCPUs (Intel Xeon).", "HSE06 single point (11 atoms, 16 k-points): 13 s on 16 vCPUs (Intel Xeon).", "HSE06+SOC single point (11 atoms, 16 k-points): 5.6 min on 16 vCPUs (Intel Xeon).", "Together these used 98 vCPU-minutes."]}}